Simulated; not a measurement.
{"formula": "Sc4N2Te3", "space_group": "Pnma", "property": "Bader charges", "method": {"name": "r²SCAN, with Bader's analysis of the density", "program": "our DFT code", "known_error": "In our tests on over 100 crystals, our DFT code's and VASP's mean charges of an element differed by 0.01 e in the median, and by about 0.3 e at most, in perchlorates, where our DFT code's match a calculation with all the electrons."}, "notes": ["A Bader charge is not an oxidation state: in a salt it's usually smaller, and in an alloy it also counts how the atoms share the space.", "Our own script averages the atoms' charges, and gives any maximum of the density on a bond between two like atoms of a non-metal or metalloid to those atoms.", "The values leave out spin–orbit coupling.", "The remaining notes are on the crystal's structure and ground state.", "The gap in r²SCAN is typically 20 to 30% too narrow, by our tests."], "structure": {"cell": {"a": 6.838, "b": 11.243, "c": 10.615}, "sites": [["Sc", "4c", 0.0783, 0.25, 0.1258], ["Sc", "4c", 0.3219, 0.25, 0.606], ["Sc", "8d", 0.1904, 0.0195, 0.9305], ["N", "8d", 0.0425, 0.6247, 0.0015], ["Te", "4c", 0.3924, 0.25, 0.8697], ["Te", "8d", 0.0888, 0.5705, 0.6745]], "relaxed_in": "r²SCAN", "starting_structure": "a calculated one from the Materials Project"}, "values": {"mean_charges_e": {"Sc": 1.82, "N": -1.75, "Te": -1.26}, "mean_basin_volumes_Å3": {"Sc": 11.3, "N": 17.1, "Te": 41.6}}, "ground_state": {"method": "r²SCAN", "program": "our DFT code", "energy_above_hull_meV_per_atom": 113, "magnetic_order": "none"}, "run_times": {"this_property": ["Our DFT code, r²SCAN single point with Bader charges (36 atoms, 54 k-points): 36 s on 16 vCPUs (Intel Xeon)."]}}